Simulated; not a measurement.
{"formula": "Li8PbO6", "space_group": "R-3", "property": "large polarons", "method": {"name": "r²SCAN, by Fröhlich's model and Feynman's solution of it, from the band masses, the Born charges and the vibrations at Γ", "program": "dft", "known_error": "In our tests on six simple semiconductors and halides, the electrons' coupling lay within 20% of the value that follows from measurements in five (listed by Devreese, arXiv:cond-mat/0004497) and was half of it in CuCl (whose measured phonon we took from memory), and holes, edges of d or f bands and compounds of Pb, Bi or Po weren't tested."}, "notes": ["Spin–orbit coupling is left out. Where an edge is made of the levels of Pb, other than s levels, it can change that carrier's mass severalfold, and the other values change with the mass.", "Masses are in electron masses, at the polar phonons' energy from each band edge, and α is the Fröhlich coupling. The model leaves out short-range forces, which can trap a carrier whatever its α.", "Here k is in the reciprocal vectors of the cell that is given.", "The remaining notes are on the crystal's structure and ground state.", "The gap in r²SCAN is typically 20 to 30% too narrow, by our tests."], "caution": "Some of these results are doubtful; see the notes after them.", "values": {"electron_frohlich_coupling": 2.56, "electron_polaron_binding_meV": 190, "electron_polaron_mass_m_e": 1.2, "hole_frohlich_coupling": 5.77, "hole_polaron_binding_meV": null, "hole_polaron_mass_m_e": null, "mean_longitudinal_polar_phonon_meV": 72}, "structure": {"cell": {"a": 5.521, "c": 15.626}, "sites": [["Li", "6c", 0, 0, 0.3491], ["Li", "18f", 0.0199, 0.3712, 0.8787], ["Pb", "3a", 0, 0, 0], ["O", "18f", 0.0083, 0.3559, 0.7507]], "relaxed_in": "r²SCAN", "starting_structure": "a measured one from the Crystallography Open Database"}, "ground_state": {"method": "r²SCAN", "program": "dft", "energy_above_hull_meV_per_atom": 0, "magnetic_order": "none"}, "notes_on_the_results": {"notes": ["ε∞ is 3.40 and ε₀ is 12.0, and 1/ε∞ − 1/ε₀, as a mean over directions, is 0.211. The longitudinal polar modes that screen most lie between 40 and 90 meV.", "Electrons, at Γ: the conductivity mass is 0.75, and α uses ⟨√m⟩² = 0.75. Summed over the polar modes, α is 2.56, and with a mean phonon of 71 meV the length √(ħ/2mω) is 8.4 Å. The polaron is bound by 190 meV, and its mass is 1.2.", "Holes, at a point near k = (0.06, 0.06, 1): the conductivity mass is 2.5, and α uses ⟨√m⟩² = 3.8. Summed over the polar modes, α is 5.77, and with a mean phonon of 72 meV the length √(ħ/2mω) is 3.7 Å. The polaron is bound by 460 meV, and its mass is 190. With the band's anisotropy, the coupling is taken to add to the polaron's mass as α = 9.37 would in a round band. By direction and band, the masses run from about 0.82 to 17 or more, so one mass stands for them only roughly. The polaron's binding and mass count as no value, since so strongly coupled a carrier may well trap itself and hop, which a large polaron's model doesn't describe."]}, "run_times": {"this_property": ["r²SCAN DFPT Γ-point phonons, permittivity and Born charges with their ground state (15 atoms, 4×4×4 k-mesh, further k-points of its own for the field's response): 15 s on 16 vCPUs (AMD EPYC).", "r²SCAN single point with band energies, 2 runs (15 atoms, 4×4×4 k-mesh): 5 s (bands at 1 k-point) and 11 s (bands at 77 k-points) on 4 vCPUs (AMD EPYC).", "r²SCAN single point with band energies (15 atoms, 4×4×4 k-mesh, bands at 393 k-points): 9 s on 16 vCPUs (AMD EPYC).", "Together these used 7.5 vCPU-minutes."]}}